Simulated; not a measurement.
{"series": "Wet etching by H₂O₂, as an oxidant, with 2 further water molecules: Ga(OH)₂(H₂O) bound to an element of group V", "what_changes": "the group that leaves", "about": "These values are gathered from the members' own records, and the series may have further members that aren't given here. A pair of members is compared in the methods that have both. The methods disagree on it if two put it in opposite orders, each by more than any stated margin, and it's otherwise too close to tell if one is within that margin. Signs are counted likewise. A percentage is null where the mean size is within the margin. Agreement between methods doesn't show that they're right.", "quantities": [{"quantity": "the free-energy barrier at 25 °C, in kJ/mol, as the largest rise from the separate reactants, their complex or an intermediate", "methods_and_checks": ["Each cluster is a free molecule, whose name gives the bond that breaks after a dash, or as atoms 1 and 2 of its SMILES, and one step's rate isn't a film's etch rate. The functionals' values are def2-TZVPD single points by PySCF 2.15.1, in SMD water unless another continuum is named, on B3LYP-D4's structures, which a learned potential proposed, and with B3LYP-D4's vibrations. Any CCSD(T) is Psi4 1.11's DLPNO, with MP2's correction to the basis limit and ωB97M-V's solvation. The separate reactants are the cluster alone, and the etchant with its waters, each at 1 mol/L but for water, which is pure. Every method's barrier is along the path whose top is the lowest found by ωB97M-V, though it may start from a minimum beside that path, and every method's highest free energy is on that same path, which needn't be the lowest by the other methods. These calculations missed their check against measurements. ωB97M-V's barriers are 13 kJ/mol (17%) off on average for molecules in water, and order 49 of 53 clearly different pairs rightly, but its differences are about as far off as the measured ones are large. Against films' etch rates it's 27 kJ/mol (30%) off for Si, Ge and their compounds, and 44 (54%) too low for metals' oxides. It orders only 24 of 35 clear pairs of films rightly, and wrongly makes nitride faster than silica in dilute HF, and Ge slower than Si in H₂O₂.", "A metal starts with at most four neighbours here, fewer than it has in many solids, and so may react far more easily than its film. Its levels include its uptake of water, which is taken to be fast, so they aren't like for like with a nonmetal's. It can take up only the case's own few waters, which it shares with any second metal, so it may still have too few.", "In our oxidations by peroxides, ωB97M-V is on average 14 kJ/mol (about 12% of the barrier) above CCSD(T) at 100 highest saddles whose O–O is over 1.7 Å, by up to 49, but on average level with it at 292 shorter ones. So a barrier with a long O–O is probably too high, and its choice between two mechanisms with unlike O–O lengths is unreliable.", "The products' complex is the lowest oxidised form that was found, which may lie further steps beyond the last saddle."], "members": [{"member": "Ga(OH)₂(H₂O)–PH₂", "note": "Oxidation in several steps. Its record lists a doubt.", "ωB97M-V": 98.8, "PBE0-D3(BJ)": 82.0, "r²SCAN-D4": 57.1, "LC-ωPBE-D3(BJ)": 116.4, "ωB97M-V in C-PCM": 88.0}, {"member": "Ga(OH)₂(H₂O)–AsH₂", "note": "Oxidation in several steps. Its record lists a doubt.", "ωB97M-V": 117.4, "PBE0-D3(BJ)": 88.2, "r²SCAN-D4": 60.2, "LC-ωPBE-D3(BJ)": 134.3, "ωB97M-V in C-PCM": 110.1}], "agreement": {"margin": 4.0, "all methods": {"on_each_member's_sign": {"agree": 2, "disagree": 0}, "on_each_pair's_order": {"agree": 0, "disagree": 0, "too_close_to_tell": 1}}, "PBE0-D3(BJ) against ωB97M-V": {"on_each_member's_sign": {"agree": 2, "disagree": 0}, "on_each_pair's_order": {"agree": 1, "disagree": 0}, "mean_difference": -23.0, "mean_absolute_difference_as_percent_of_the_mean_size": 21.3, "mean_absolute_difference_in_changes_between_members_as_percent_of_their_mean_size": 66.7}, "r²SCAN-D4 against ωB97M-V": {"on_each_member's_sign": {"agree": 2, "disagree": 0}, "on_each_pair's_order": {"agree": 0, "disagree": 0, "too_close_to_tell": 1}, "mean_difference": -49.5, "mean_absolute_difference_as_percent_of_the_mean_size": 45.7, "mean_absolute_difference_in_changes_between_members_as_percent_of_their_mean_size": 83.3}, "LC-ωPBE-D3(BJ) against ωB97M-V": {"on_each_member's_sign": {"agree": 2, "disagree": 0}, "on_each_pair's_order": {"agree": 1, "disagree": 0}, "mean_difference": 17.3, "mean_absolute_difference_as_percent_of_the_mean_size": 16.0, "mean_absolute_difference_in_changes_between_members_as_percent_of_their_mean_size": 3.8}, "ωB97M-V in C-PCM against ωB97M-V": {"on_each_member's_sign": {"agree": 2, "disagree": 0}, "on_each_pair's_order": {"agree": 1, "disagree": 0}, "mean_difference": -9.05, "mean_absolute_difference_as_percent_of_the_mean_size": 8.4, "mean_absolute_difference_in_changes_between_members_as_percent_of_their_mean_size": 18.8}}}, {"quantity": "the path's highest free energy above the separate reactants at 25 °C, in kJ/mol", "methods_and_checks": ["Each cluster is a free molecule, whose name gives the bond that breaks after a dash, or as atoms 1 and 2 of its SMILES, and one step's rate isn't a film's etch rate. The functionals' values are def2-TZVPD single points by PySCF 2.15.1, in SMD water unless another continuum is named, on B3LYP-D4's structures, which a learned potential proposed, and with B3LYP-D4's vibrations. Any CCSD(T) is Psi4 1.11's DLPNO, with MP2's correction to the basis limit and ωB97M-V's solvation. The separate reactants are the cluster alone, and the etchant with its waters, each at 1 mol/L but for water, which is pure. Every method's barrier is along the path whose top is the lowest found by ωB97M-V, though it may start from a minimum beside that path, and every method's highest free energy is on that same path, which needn't be the lowest by the other methods. These calculations missed their check against measurements. ωB97M-V's barriers are 13 kJ/mol (17%) off on average for molecules in water, and order 49 of 53 clearly different pairs rightly, but its differences are about as far off as the measured ones are large. Against films' etch rates it's 27 kJ/mol (30%) off for Si, Ge and their compounds, and 44 (54%) too low for metals' oxides. It orders only 24 of 35 clear pairs of films rightly, and wrongly makes nitride faster than silica in dilute HF, and Ge slower than Si in H₂O₂.", "A metal starts with at most four neighbours here, fewer than it has in many solids, and so may react far more easily than its film. Its levels include its uptake of water, which is taken to be fast, so they aren't like for like with a nonmetal's. It can take up only the case's own few waters, which it shares with any second metal, so it may still have too few.", "In our oxidations by peroxides, ωB97M-V is on average 14 kJ/mol (about 12% of the barrier) above CCSD(T) at 100 highest saddles whose O–O is over 1.7 Å, by up to 49, but on average level with it at 292 shorter ones. So a barrier with a long O–O is probably too high, and its choice between two mechanisms with unlike O–O lengths is unreliable.", "The products' complex is the lowest oxidised form that was found, which may lie further steps beyond the last saddle."], "members": [{"member": "Ga(OH)₂(H₂O)–PH₂", "ωB97M-V": 98.8, "PBE0-D3(BJ)": 77.7, "r²SCAN-D4": 47.9, "LC-ωPBE-D3(BJ)": 116.4, "ωB97M-V in C-PCM": 83.7}, {"member": "Ga(OH)₂(H₂O)–AsH₂", "ωB97M-V": 117.4, "PBE0-D3(BJ)": 86.5, "r²SCAN-D4": 53.1, "LC-ωPBE-D3(BJ)": 134.3, "ωB97M-V in C-PCM": 110.1}], "agreement": {"margin": 4.0, "all methods": {"on_each_member's_sign": {"agree": 2, "disagree": 0}, "on_each_pair's_order": {"agree": 1, "disagree": 0}}, "PBE0-D3(BJ) against ωB97M-V": {"on_each_member's_sign": {"agree": 2, "disagree": 0}, "on_each_pair's_order": {"agree": 1, "disagree": 0}, "mean_difference": -26.0, "mean_absolute_difference_as_percent_of_the_mean_size": 24.1, "mean_absolute_difference_in_changes_between_members_as_percent_of_their_mean_size": 52.7}, "r²SCAN-D4 against ωB97M-V": {"on_each_member's_sign": {"agree": 2, "disagree": 0}, "on_each_pair's_order": {"agree": 1, "disagree": 0}, "mean_difference": -57.6, "mean_absolute_difference_as_percent_of_the_mean_size": 53.3, "mean_absolute_difference_in_changes_between_members_as_percent_of_their_mean_size": 72.0}, "LC-ωPBE-D3(BJ) against ωB97M-V": {"on_each_member's_sign": {"agree": 2, "disagree": 0}, "on_each_pair's_order": {"agree": 1, "disagree": 0}, "mean_difference": 17.3, "mean_absolute_difference_as_percent_of_the_mean_size": 16.0, "mean_absolute_difference_in_changes_between_members_as_percent_of_their_mean_size": 3.8}, "ωB97M-V in C-PCM against ωB97M-V": {"on_each_member's_sign": {"agree": 2, "disagree": 0}, "on_each_pair's_order": {"agree": 1, "disagree": 0}, "mean_difference": -11.2, "mean_absolute_difference_as_percent_of_the_mean_size": 10.4, "mean_absolute_difference_in_changes_between_members_as_percent_of_their_mean_size": 41.9}}}, {"quantity": "the free energy of the whole reaction with the neutral reagent, between separate molecules with no explicit water at 25 °C, in kJ/mol", "methods_and_checks": ["Each cluster is a free molecule, whose name gives the bond that breaks after a dash, or as atoms 1 and 2 of its SMILES, and one step's rate isn't a film's etch rate. The functionals' values are def2-TZVPD single points by PySCF 2.15.1, in SMD water unless another continuum is named, on B3LYP-D4's structures, which a learned potential proposed, and with B3LYP-D4's vibrations. Any CCSD(T) is Psi4 1.11's DLPNO, with MP2's correction to the basis limit and ωB97M-V's solvation. The separate reactants are the cluster alone, and the etchant with its waters, each at 1 mol/L but for water, which is pure.", "Against eight measured equilibria, ωB97M-V's net reactions are 28 kJ/mol (109%) too favourable for the four in which HF replaces a borate's OH, and 6 (47%) off on average for the rest."], "members": [{"member": "Ga(OH)₂(H₂O)–PH₂", "ωB97M-V": -337.3, "PBE0-D3(BJ)": -322.6, "r²SCAN-D4": -328.5, "LC-ωPBE-D3(BJ)": -336.5, "CCSD(T)": -344.1, "ωB97M-V in C-PCM": -336.1}, {"member": "Ga(OH)₂(H₂O)–AsH₂", "note": "The form of [OH][Ga]([OH])(<-[OH2])[O][AsH2] that is used has OH(As)(Ga) and OH(Ga) in place of the named form's O(As)(Ga) and OH₂(Ga), since none was found that is clearly lower by ωB97M-V.", "ωB97M-V": -310.3, "PBE0-D3(BJ)": -292.1, "r²SCAN-D4": -298.9, "LC-ωPBE-D3(BJ)": -309.0, "CCSD(T)": -316.4, "ωB97M-V in C-PCM": -293.4}], "agreement": {"margin": 4.0, "all methods": {"on_each_member's_sign": {"agree": 2, "disagree": 0}, "on_each_pair's_order": {"agree": 1, "disagree": 0}}, "PBE0-D3(BJ) against ωB97M-V": {"on_each_member's_sign": {"agree": 2, "disagree": 0}, "on_each_pair's_order": {"agree": 1, "disagree": 0}, "mean_difference": 16.4, "mean_absolute_difference_as_percent_of_the_mean_size": 5.1, "mean_absolute_difference_in_changes_between_members_as_percent_of_their_mean_size": 13.0}, "r²SCAN-D4 against ωB97M-V": {"on_each_member's_sign": {"agree": 2, "disagree": 0}, "on_each_pair's_order": {"agree": 1, "disagree": 0}, "mean_difference": 10.1, "mean_absolute_difference_as_percent_of_the_mean_size": 3.1, "mean_absolute_difference_in_changes_between_members_as_percent_of_their_mean_size": 9.6}, "LC-ωPBE-D3(BJ) against ωB97M-V": {"on_each_member's_sign": {"agree": 2, "disagree": 0}, "on_each_pair's_order": {"agree": 1, "disagree": 0}, "mean_difference": 1.05, "mean_absolute_difference_as_percent_of_the_mean_size": 0.3, "mean_absolute_difference_in_changes_between_members_as_percent_of_their_mean_size": 1.9}, "CCSD(T) against ωB97M-V": {"on_each_member's_sign": {"agree": 2, "disagree": 0}, "on_each_pair's_order": {"agree": 1, "disagree": 0}, "mean_difference": -6.45, "mean_absolute_difference_as_percent_of_the_mean_size": 2.0, "mean_absolute_difference_in_changes_between_members_as_percent_of_their_mean_size": 2.6}, "ωB97M-V in C-PCM against ωB97M-V": {"on_each_member's_sign": {"agree": 2, "disagree": 0}, "on_each_pair's_order": {"agree": 1, "disagree": 0}, "mean_difference": 9.05, "mean_absolute_difference_as_percent_of_the_mean_size": 2.8, "mean_absolute_difference_in_changes_between_members_as_percent_of_their_mean_size": 58.1}}}]}